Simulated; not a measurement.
{"formula": "Cd3SeS2", "space_group": "Fdd2", "property": "point defect", "of": {"defect": "Se vacancy"}, "method": {"name": "DD-RSH-CAM supercell at one k-point, with the atoms held where r²SCAN+rVV10 left them after a search in PBEsol, and corrected for its size", "program": "VASP 6.6.1, with our DFT code for the band gap and the permittivities, and pydefect 0.10.1 for the correction", "known_error": "Seven anion vacancies' levels were 0.2 eV from measured ones on average."}, "notes": ["Charges from +2 to 0 were calculated, in a supercell of 72 atoms whose images lie 11.9 Å apart. There, at one mean-value k-point, away from Γ, VASP relaxed seven defect structures with PBEsol, and then, with r²SCAN+rVV10, the best at each charge that the defect held. A relaxation stops, often at its first step in the second functional, once it is predicted to gain under 4 meV more in the first or 8 meV in the second, and that gain is counted. One that runs out of steps may have up to 50 meV left. The size correction (after Kumagai and Oba) uses a static permittivity of 9.3.", "The remaining notes are on the crystal's structure and ground state.", "The gap in r²SCAN+rVV10 is typically 20 to 30% too narrow, by our tests."], "caution": "Some of these results are doubtful; see the notes after them.", "structure": {"cell": {"a": 8.391, "b": 25.18, "c": 11.857}, "sites": [["Cd", "16b", 0.0003, 0.2462, 0], ["Cd", "16b", 0.007, 0.0815, 0.5045], ["Cd", "16b", 0.0073, 0.4174, 0.5066], ["Se", "16b", 0.0007, 0.3317, 0.1283], ["S", "8a", 0, 0, 0.1292], ["S", "8a", 0, 0, 0.6293], ["S", "16b", 0.0004, 0.1656, 0.1284]], "relaxed_in": "r²SCAN+rVV10", "starting_structure": "a calculated one from the Alexandria database"}, "values": {"host_band_gap_eV": 2.43, "stable_charges": [2, 0], "further_charges_may_be_stable": true, "transition_levels": [{"charges": "+2/0", "above_valence_band_eV": 1.62, "below_conduction_band_eV": 0.81}]}, "ground_state": {"method": "r²SCAN+rVV10", "program": "our DFT code", "energy_above_hull_meV_per_atom": 5, "magnetic_order": "none"}, "notes_on_the_results": {"notes": ["VASP then ran DD-RSH-CAM on three of the defect's structures and on the perfect cell, with the atoms held. Those are the states that were stable in r²SCAN or might become so, and the hybrid hasn't tested any other charge. The valence-band top is the perfect cell's highest level, moved by r²SCAN's step from its k-point to the true top, and the gap of 2.4 eV is DD-RSH-CAM's by our DFT code. DD-RSH-CAM's share of exact exchange falls from 100% at short range to 17% at long range, which is the inverse of the crystal's electronic permittivity, and is half way between at 0.4 Å.", "As the Fermi level rises through the gap, the defect's charge goes from +2 to 0. (+2/0) lies 1.62 eV above the valence-band top and 0.81 eV below the conduction-band bottom. It takes more than one electron at once (negative U), and there the charge +1 lies 0.48 eV higher. No negative state was found to be stable in the gap.", "Counting from the valence-band top, the study from r²SCAN+rVV10's energies, in HSE06's gap of 1.9 eV, has (+2/0) at 1.01 eV. That puts (+2/0) 0.88 eV below HSE06's conduction-band bottom.", "At a charge of +2, its 4 nearest Cd (at first 2.63 Å away) move about 0.6 Å outwards. At a charge of 0, its 4 nearest Cd (at first 2.63 Å away) move by up to 0.4 Å outwards and 0.7 Å inwards.", "No run was made at a negative charge, since the search stops where PBEsol shows no level of the defect's own for more electrons, so such a state isn't ruled out."]}, "run_times": {"this_property": ["Our DFT code, r²SCAN DFPT permittivity and Born charges with their ground state (24 atoms, 48 k-points, 160-point k-mesh for the density and further k-points of its own for the field's response): 4.7 min on 16 vCPUs (AMD EPYC).", "Our DFT code, RPA@r²SCAN dielectric matrix at one q-point with its ground state (24 atoms, 2 k-points, 2,613 empty bands, 100 eV screening cutoff): 3.7 min on 16 vCPUs (AMD EPYC).", "Our DFT code, DD-RSH-CAM single point (24 atoms, 32 k-points): 7.3 min on 32 vCPUs (AMD EPYC).", "Our DFT code, r²SCAN single point (24 atoms, 25 k-points): 76 s on 4 vCPUs (AMD EPYC).", "Our DFT code, r²SCAN single point (24 atoms, 75 k-points): 25 s on 16 vCPUs (AMD EPYC).", "Our DFT code, r²SCAN single point with band energies (24 atoms, 25 k-points, bands at 33 k-points): 31 s on 16 vCPUs (AMD EPYC).", "Our DFT code, r²SCAN single point with band energies (24 atoms, 25 k-points, bands at 4 k-points): 43 s on 4 vCPUs (AMD EPYC).", "Our DFT code, HSE06 single point (24 atoms, 32 k-points): 5.1 min on 32 vCPUs (AMD EPYC).", "Our DFT code, r²SCAN single point with band energies (24 atoms, 32 k-points, bands at 4 k-points): 32 s on 4 vCPUs (AMD EPYC).", "Our DFT code, r²SCAN DFPT Γ-point phonons, permittivity and Born charges with their ground state (24 atoms, 48 k-points, 160-point k-mesh for the density and further k-points of its own for the field's response): 8.0 min on 16 vCPUs (AMD EPYC).", "pydefect, finite-size charge corrections, 8 runs: 2 to 3 s each on 4 vCPUs (AMD EPYC), summing to 23 s.", "Its runs, timed or not, include those on the perfect crystal, and the semilocal search for the defect's structures."]}}